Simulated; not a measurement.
{"formula": "Zr2TiIn3", "space_group": "Cmmm", "property": "magnetic ground state among collinear orders", "method": {"name": "r²SCAN", "program": "dft", "known_error": "On metals with no moment on V to Ni or in an f shell in our tests, it told rightly whether a magnet has a net moment or is an antiferromagnet in 4 of 7, gave moments to 7 of 18 that have no magnetic order, and made weak magnets' moments several times too large. Its competing phases and elements may have used any of our builds. Put on one zero, their energies agreed within 0.13 meV per atom in nine of ten, but about one magnetic run in fifty ended in another state."}, "notes": ["The moments are spins alone, and a site's is that within a sphere whose radius is about 0.4 of its atom's shortest bond.", "r²SCAN can give a metal moments that are too large, or that the real one lacks, and can choose the wrong order."], "caution": "Some of these results are doubtful; see the notes after them.", "structure": {"cell": {"a": 4.362, "b": 13.08, "c": 4.44}, "sites": [["Zr", "4i", 0, 0.3371, 0], ["Ti", "2a", 0, 0, 0], ["In", "2c", 0.5, 0, 0.5], ["In", "4j", 0, 0.1642, 0.5]], "relaxed_in": "r²SCAN", "starting_structure": "a calculated one from the Alexandria database"}, "values": {"magnetic_order": "antiferromagnetic", "kind_of_order_is_decided_in_this_method": true, "net_moment_μB_per_formula_unit": 0.0, "site_moments_μB": {"Zr": [0.1, -0.1], "Ti": [1.12, -1.12]}, "list_of_orders": [{"order": "the ground state's order (spins opposed in none of the Ti–Ti pairs at 4.36 Å, all at 4.44 Å and none at 6.89 Å)", "energy_meV_per_magnetic_atom": -54}, {"order": "spins opposed in all of the Ti–Ti pairs at 4.36 Å, all at 4.44 Å and half at 6.89 Å", "energy_meV_per_magnetic_atom": -25}, {"order": "spins opposed in none of the Ti–Ti pairs at 4.36 Å, all at 4.44 Å and all at 6.89 Å", "energy_meV_per_magnetic_atom": -21}, {"order": "parallel spins", "energy_meV_per_magnetic_atom": 0}]}, "ground_state": {"method": "r²SCAN", "program": "dft", "energy_above_hull_meV_per_atom": 0}, "notes_on_the_results": {"notes": ["By their coarse meshes of k-points, the list's energies can be several meV off.", "Spins are parallel out to 4.36 Å, and opposed in all of the Ti–Ti pairs at 4.44 Å and in all at 6.22 Å. The spins form alternating (001) layers, 4.4 Å apart.", "This is the lowest state found from seven collinear starts. The list's distances and energies, per Ti, are from rougher runs with fewer k-points, on the structure relaxed from parallel spins. With the two compared states relaxed and with the full k-points, this state lies 46 meV per Ti below parallel spins. The list leaves out further states, from +14.7 up."]}}